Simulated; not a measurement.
{"formula": "Ba2Pd5In3", "space_group": "Ibam", "property": "relaxed structure and formation energy", "method": {"name": "r²SCAN", "program": "dft", "known_error": "On alloys and other crystals with few anions or none in our tests, it missed measured formation enthalpies by 0.05 eV per atom and volumes by 1.5% on average. Its competing phases and elements may have used any of our builds. Put on one zero, their energies agreed within 0.13 meV per atom in nine of ten, but about one magnetic run in fifty ended in another state."}, "notes": ["A learned potential took the relaxation's first steps, and DFT finished it. No distortion of lower symmetry was looked for, except any that an order of spins or orbitals brings, so the crystal may be unstable against one.", "The hull is built from a list of measured and predicted phases of these elements, in the same method. Most of those were relaxed by a learned potential and then loosely by DFT, which in a few left the potential's cell as it was.", "In our tests the cohesive energies of 22 transition metals missed by 0.4 eV per atom on average, and a compound carries its elements' errors in proportion.", "The states at the Fermi level are averaged over about 0.1 eV.", "A label such as Pd1 counts that element's sites, in the structure's order.", "The formation energy is relative to bcc Ba, fcc Pd (ferromagnetic in r²SCAN, unlike the real metal; the moments lower that metal by about 10 meV per Pd atom) and tetragonal In.", "Our list of phases has no other structure of this formula, so none was compared."], "structure": {"cell": {"a": 11.066, "b": 13.136, "c": 6.494}, "sites": [["Ba", "8j", 0.2363, 0.1275, 0], ["Pd", "4a", 0, 0, 0.25], ["Pd", "8g", 0, 0.2833, 0.25], ["Pd", "8j", 0.1573, 0.3878, 0], ["In", "4b", 0.5, 0, 0.25], ["In", "8j", 0.0978, 0.8608, 0]], "relaxed_in": "r²SCAN", "before_relaxation": {"source": "a calculated one from the Alexandria database", "space_group": "Ibam", "cell": {"a": 11.159, "b": 13.275, "c": 6.55}, "sites": [["Ba", "8j", 0.2356, 0.1279, 0], ["Pd", "4a", 0, 0, 0.25], ["Pd", "8g", 0, 0.284, 0.25], ["Pd", "8j", 0.1582, 0.3883, 0], ["In", "4b", 0.5, 0, 0.25], ["In", "8j", 0.0975, 0.8604, 0]]}}, "values": {"formation_energy_eV_per_atom": -0.629, "energy_above_hull_meV_per_atom": 75, "cohesive_energy_eV_per_atom": 3.81, "band_gap_eV": 0.0, "states_at_fermi_level_per_eV_per_atom": 0.44, "unenhanced_sommerfeld_coefficient_mJ_per_K2_per_mol_of_atoms": 1.03, "density_g_per_cm3": 8.1, "volume_Å3_per_atom": 23.6, "magnetic_order": "none", "dimensions_of_bonding": 3, "is_polar": false, "nearest_neighbours_Å": {"Pd–In": 2.67, "Ba–Pd": 3.36}, "neighbours": {"Ba": "10 Pd at 3.36 to 3.70 Å and 7 In at 3.57 to 3.82 Å", "Pd1": "4 In at 2.67 Å, 2 Pd at 3.25 Å and 4 Ba at 3.50 Å", "Pd2": "3 In (2 at 2.72 and 1 at 2.85 Å), 4 Pd (2 at 2.75 and 2 at 3.25 Å) and 4 Ba (2 at 3.54 and 2 at 3.70 Å)", "Pd3": "3 In (1 at 2.73 and 2 at 2.80 Å), 2 Pd at 2.75 Å and 4 Ba (1 at 3.36, 2 at 3.46 and 1 at 3.53 Å)", "In1": "6 Pd (4 at 2.80 and 2 at 2.85 Å), 2 In at 3.25 Å and 4 Ba at 3.74 Å [distorted cuboctahedron]", "In2": "5 Pd (2 at 2.67, 2 at 2.72 and 1 at 2.73 Å) and 4 Ba (1 at 3.57, 2 at 3.59 and 1 at 3.70 Å)"}, "lowest_mixture_of_other_formulas": [{"formula": "BaPd3In2", "space_group": "P6mm", "share_of_atoms": 0.6, "formation_energy_eV_per_atom": -0.707, "structure_is_from": "our own calculations"}, {"formula": "BaPd2In", "space_group": "Pmmn", "share_of_atoms": 0.4, "formation_energy_eV_per_atom": -0.701, "structure_is_from": "OQMD"}], "energy_above_that_mixture_meV_per_atom": 75}, "notes_on_the_results": {"notes": ["No lower state came from starting with parallel or opposed spins."]}, "run_times": {"relaxation_and_ground_state": ["The learned potential PET-MAD, first guess at the structure, which DFT may not use (20 atoms): 9 s on 4 vCPUs (AMD EPYC).", "r²SCAN single point, 2 runs (20 atoms): 30 s (24 k-points, spin-polarised) and 49 s (80 k-points, light settings) on 4 vCPUs (Intel Xeon).", "r²SCAN single point, 9 runs (20 atoms): from 18 s to 48 s (both of those: 80 k-points, spin-polarised, light settings) on 16 vCPUs (Intel Xeon), summing to 5.0 min.", "r²SCAN relaxation (20 atoms, 96 k-points, 5 steps): 35 s on 16 vCPUs (Intel Xeon).", "r²SCAN single point with band energies (20 atoms, 96 k-points, bands at 108 k-points): 69 s on 16 vCPUs (Intel Xeon).", "Together these used 1.9 vCPU-hours."]}}